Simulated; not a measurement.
{"formula": "Rb2Th(AsO4)2", "space_group": "P2_1/c", "property": "orbital make-up of the electronic states", "method": {"name": "r²SCAN, with Löwdin's projections of the states", "program": "our DFT code", "known_error": "In our tests on 61 crystals, our DFT code and VASP agreed within 0.05 eV on a centre and 1 point on a share nine times in ten, but another choice of orbitals often changes a share by 10 to 60% of itself, and typically moves a centre by 0.1 eV, or by 0.3 for an early metal's d and 0.7 for a metal's p."}, "notes": ["Our DFT code projects the states on free atoms' orbitals, made orthogonal by Löwdin's method, and our own script averages over energy, so counts and shares are approximate.", "A shell's centre is the mean energy of the middle 80% of its filled states, over all its element's atoms, and its marks are the means around their 10% and 90% points. Its count includes its share of the bonds, so a formally empty shell has one too.", "What a shell has below the lowest energy that is counted, as in the 2s bands of N, O and F, is left out, so its count can be short.", "Energies are from the valence-band top, and states are counted down to −12 eV, or −17 for Rb 4p and As 4s. A shell may have gaps between its marks, so its centre is a mean and needn't be a level. Weight in a distant band can pull a mark far out, and the centre too.", "The shares of the highest filled and the lowest empty state are means over any states that are degenerate with them. Those within 0.3 eV can differ, since a flatter band nearby can outweigh that state.", "In reality the 5f states of Th are much changed by spin–orbit coupling and by correlation, which are left out, so their figures are only a rough guide.", "The d shell of Th is wide enough to take in part of the neighbours' states, so its weight in the filled states can be too high.", "The f shell of Th is empty in the free atom, so its count is mixed in from other states, and its weight in the filled states depends much on the projection.", "r²SCAN puts the empty f levels of Th too low, so their share of the lowest empty states can be too high.", "These states are calculated without spin–orbit coupling, which would split Rb 4p, Th 5f and Th 6d.", "The remaining notes are on the crystal's structure and ground state.", "The gap in r²SCAN is typically 20 to 30% too narrow, by our tests."], "caution": "Some of these results are doubtful; see the notes after them.", "structure": {"cell": {"a": 8.052, "b": 11.46, "c": 10.131, "beta": 116.78}, "sites": [["Rb", "4e", 0.1486, 0.1259, 0.0486], ["Rb", "4e", 0.3347, 0.1144, 0.4568], ["Th", "4e", 0.2562, 0.6388, 0.2781], ["As", "4e", 0.0651, 0.6383, 0.8519], ["As", "4e", 0.4626, 0.6325, 0.6336], ["O", "4e", 0.0357, 0.0153, 0.7404], ["O", "4e", 0.0346, 0.2408, 0.2497], ["O", "4e", 0.0654, 0.6423, 0.019], ["O", "4e", 0.2367, 0.6066, 0.5153], ["O", "4e", 0.2829, 0.652, 0.8684], ["O", "4e", 0.4319, 0.02, 0.7494], ["O", "4e", 0.4515, 0.1453, 0.9907], ["O", "4e", 0.488, 0.7422, 0.2287]], "relaxed_in": "r²SCAN", "starting_structure": "a measured one from the Crystallography Open Database"}, "values": {"filled_shells": {"Rb 4p": {"electrons_per_atom": 6.0, "centre_eV": -8.2, "lower_mark_eV": -8.6, "upper_mark_eV": -7.6}, "Th 6d": {"electrons_per_atom": 1.3, "centre_eV": -2.75, "lower_mark_eV": -5.5, "upper_mark_eV": -0.9}, "Th 5f": {"electrons_per_atom": 0.6, "centre_eV": -1.55, "lower_mark_eV": -4.5, "upper_mark_eV": -0.4}, "As 4s": {"electrons_per_atom": 0.5, "centre_eV": -7.43, "lower_mark_eV": -9.9, "upper_mark_eV": -7.1}, "As 4p": {"electrons_per_atom": 1.2, "centre_eV": -3.98, "lower_mark_eV": -4.4, "upper_mark_eV": -2.9}, "O 2p": {"electrons_per_atom": 4.9, "centre_eV": -1.66, "lower_mark_eV": -4.7, "upper_mark_eV": -0.2}}, "shares_within_0.3_eV_of_the_valence_band_top_percent": {"O 2p": 96, "Th 5f": 1, "the rest": 2}, "shares_within_0.3_eV_of_the_conduction_band_bottom_percent": {"O 2p": 17, "As 4s": 16, "Th 5f": 10, "Th 6d": 2, "As 4p": 2, "the rest": 54}, "shares_of_the_highest_filled_state_percent": {"O 2p": 96, "the rest": 3}, "shares_of_the_lowest_empty_state_percent": {"O 2p": 15, "As 4s": 14, "Th 5f": 4, "As 4p": 1, "Th 6d": 1, "the rest": 64}}, "ground_state": {"method": "r²SCAN", "program": "our DFT code", "energy_above_hull_meV_per_atom": 0, "magnetic_order": "none"}, "notes_on_the_results": {"notes": ["The highest energy at which Rb 4p holds most of the states is −7.78 eV, and the next band begins 0.05 eV above that.", "The rest of the states lies in shells that aren't named, such as most elements' outer s, or in no orbital, as between the atoms. At the conduction-band bottom it is so large that the named shells are a poor description. Most metals' empty p shells aren't projected on, so their neighbours' counts and shares take in part of that weight."]}, "run_times": {"this_property": ["Our DFT code, r²SCAN single point with density of states (52 atoms, 36 k-points, 240-point k-mesh for the density of states): 3.8 min on 16 vCPUs (AMD EPYC)."]}}